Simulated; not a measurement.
{"formula": "Sc5Rh3", "space_group": "Cmmm", "property": "relaxed structure and formation energy", "method": {"name": "r²SCAN", "program": "dft", "known_error": "On alloys and other crystals with few anions or none in our tests, it missed measured formation enthalpies by 0.05 eV per atom and volumes by 1.5% on average. Its competing phases and elements may have used any of our builds. Put on one zero, their energies agreed within 0.13 meV per atom in nine of ten, but about one magnetic run in fifty ended in another state."}, "notes": ["A learned potential took the relaxation's first steps, and DFT finished it. No distortion of lower symmetry was looked for, except any that an order of spins or orbitals brings, so the crystal may be unstable against one.", "The hull is built from a list of measured and predicted phases of these elements, in the same method. Most of those were relaxed by a learned potential and then loosely by DFT, which in a few left the potential's cell as it was.", "In our tests the cohesive energies of 22 transition metals missed by 0.4 eV per atom on average, and a compound carries its elements' errors in proportion.", "The states at the Fermi level are averaged over about 0.1 eV.", "A label such as Sc1 counts that element's sites, in the structure's order.", "The formation energy is relative to hcp Sc (ferromagnetic in r²SCAN, unlike the real metal; the moments lower that metal by about 40 meV per Sc atom) and fcc Rh."], "values": {"formation_energy_eV_per_atom": -0.718, "energy_above_hull_meV_per_atom": 103, "cohesive_energy_eV_per_atom": 5.28, "band_gap_eV": 0.0, "states_at_fermi_level_per_eV_per_atom": 0.34, "unenhanced_sommerfeld_coefficient_mJ_per_K2_per_mol_of_atoms": 0.81, "density_g_per_cm3": 6.14, "volume_Å3_per_atom": 18.04, "magnetic_order": "none", "dimensions_of_bonding": 3, "is_polar": false, "nearest_neighbours_Å": {"Sc–Rh": 2.73, "Sc–Sc": 2.89}, "neighbours": {"Sc1": "8 Sc (4 at 2.89 and 4 at 2.95 Å) and 6 Rh (4 at 3.11 and 2 at 3.41 Å)", "Sc2": "6 Rh (4 at 2.84 and 2 at 2.89 Å) and 8 Sc (2 at 2.89, 4 at 3.26 and 2 at 3.41 Å)", "Sc3": "6 Rh (2 at 2.73, 2 at 2.85 and 2 at 2.96 Å) and 7 Sc (2 at 2.95, 1 at 3.04 and 4 at 3.26 Å)", "Rh1": "10 Sc (4 at 2.73, 4 at 2.89 and 2 at 3.41 Å) and 4 Rh at 3.40 Å", "Rh2": "10 Sc at 2.84 to 3.11 Å"}, "lowest_mixture_of_other_formulas": [{"formula": "Sc11Rh4", "space_group": "Fm-3m", "share_of_atoms": 0.536, "formation_energy_eV_per_atom": -0.601, "structure_is_by_analogy": true}, {"formula": "ScRh", "space_group": "Pm-3m", "share_of_atoms": 0.464, "formation_energy_eV_per_atom": -1.075, "structure_is_from": "the Materials Project"}], "energy_above_that_mixture_meV_per_atom": 103}, "structure": {"cell": {"a": 6.826, "b": 9.342, "c": 4.527}, "sites": [["Sc", "2a", 0, 0, 0], ["Sc", "4e", 0.25, 0.25, 0], ["Sc", "4h", 0.2773, 0, 0.5], ["Rh", "2b", 0.5, 0, 0], ["Rh", "4j", 0, 0.2286, 0.5]], "relaxed_in": "r²SCAN", "before_relaxation": {"source": "a calculated one from the Alexandria database", "space_group": "Cmmm", "cell": {"a": 6.861, "b": 9.334, "c": 4.555}, "sites": [["Sc", "2a", 0, 0, 0], ["Sc", "4e", 0.25, 0.25, 0], ["Sc", "4h", 0.2768, 0, 0.5], ["Rh", "2b", 0.5, 0, 0], ["Rh", "4j", 0, 0.2287, 0.5]]}}, "notes_on_the_results": {"notes": ["Another structure of this formula, one built by analogy with a form of Lu₅Rh₃, in space group P6_3/mcm, lies 60 meV per atom below the crystal. That structure has a formation energy of −0.778 eV per atom and 18.8 Å³ per atom, and is listed with 16 atoms in its primitive cell. On its own mesh of k-points, that structure's gap is zero in r²SCAN.", "No lower state came from starting with parallel or opposed spins."]}, "run_times": {"relaxation_and_ground_state": ["The learned potential PET-MAD, first guess at the structure, which DFT may not use (8 atoms): 12 s on 4 vCPUs (Intel Xeon).", "r²SCAN single point, 9 runs: from 9 s (8 atoms, 256 k-points, light settings) to 49 s (16 atoms, 100 k-points, spin-polarised, light settings) on 4 vCPUs (Intel Xeon), summing to 2.9 min.", "r²SCAN single point, 3 runs (16 atoms, spin-polarised, light settings): from 10 s (108 k-points) to 22 s (128 k-points) on 16 vCPUs (Intel Xeon), summing to 49 s.", "r²SCAN relaxation (8 atoms, 288 k-points, 7 steps): 18 s on 16 vCPUs (Intel Xeon).", "r²SCAN single point with band energies (8 atoms, 288 k-points, bands at 249 k-points): 12 s on 16 vCPUs (Intel Xeon).", "Together these used 33 vCPU-minutes."]}}